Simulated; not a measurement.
{"formula": "LiFePO4", "space_group": "Pnma", "property": "relaxed structure and ground state", "method": {"name": "PBEsol", "program": "dft", "in_general": "The crystal is relaxed with density functional theory in a plane-wave PAW code, using PBEsol, a GGA functional, with spin. DFT starts from a learned potential's guess (PET-MAD or PET-OMat) where that lies near the starting structure, and from the starting structure too where the guess goes far. A few collinear magnetic orders are tried wherever a moment survives, and the relaxation keeps the starting symmetry unless such an order lowers it. All this is at 0 K, for perfectly ordered crystals, without zero-point energy, spin–orbit coupling, a Hubbard U or long-range dispersion forces."}, "values": {"volume_Å3_per_atom": 10.18, "density_g_per_cm3": 3.68, "formation_energy_eV_per_atom": -1.965, "band_gap_eV": 0.3, "least_direct_gap_eV": 0.3, "magnetic_order": "antiferromagnetic", "net_spin_moment_μB_per_formula_unit": 0.0, "largest_atomic_spin_moment_μB": 3.25}, "structure": {"cell": {"a": 10.22, "b": 5.969, "c": 4.673}, "sites": [["Li", "4a", 0, 0, 0], ["Fe", "4c", 0.2183, 0.25, 0.4773], ["P", "4c", 0.4041, 0.25, 0.9246], ["O", "4c", 0.0436, 0.25, 0.706], ["O", "4c", 0.405, 0.25, 0.2525], ["O", "8d", 0.1688, 0.5438, 0.2906]], "relaxed_in": "PBEsol", "starting_structure": "a measured one from the Crystallography Open Database", "before_relaxation": {"space_group": "Pnma", "cell": {"a": 10.336, "b": 6.006, "c": 4.693}, "sites": [["Li", "4a", 0, 0, 0], ["Fe", "4c", 0.2178, 0.25, 0.4749], ["P", "4c", 0.4051, 0.25, 0.9184], ["O", "4c", 0.0426, 0.25, 0.7055], ["O", "4c", 0.4029, 0.25, 0.2431], ["O", "8d", 0.1657, 0.5468, 0.285]]}}, "measured": ["Measured at 293 K: a = 10.336 Å, b = 6.006 Å and c = 4.693 Å (Janssen et al., Chemistry of Materials, 2013; COD 4001845). The relaxed volume is 2.1% smaller. In the measured cell, the relaxed fractional coordinates put every atom within 0.05 Å of its measured place."], "notes_on_the_results": {"notes": ["Relaxed LiFePO₄: space group Pnma, 28 atoms in the primitive cell, 10.18 Å³ per atom, 3.68 g/cm³", "Neighbours: Li has 6 O (2 at 2.08, 2 at 2.12 and 2 at 2.21 Å) [LiO₆ octahedron, angles 71 to 109°]. Fe has 6 O at 2.02 to 2.23 Å [FeO₆ octahedron, uneven bonds, angles 67 to 120°]. P has 4 O (1 at 1.53, 1 at 1.55 and 2 at 1.57 Å). O1 has 1 P at 1.55 Å, 2 Li at 2.08 Å and 1 Fe at 2.08 Å. O2 has 1 P at 1.53 Å, 2 Li at 2.12 Å and 1 Fe at 2.18 Å. O3 has 1 P at 1.57 Å, 2 Fe at 2.02 and 2.23 Å and 1 Li at 2.21 Å. The shortest Li–Li distance is 2.98 Å, Li–Fe 3.24 Å and Fe–Fe 3.85 Å.", "Formation energy: −1.965 eV per atom, from bcc Li (space group Im-3m), hcp Fe (space group P6_3/mmc, antiferromagnetic in PBEsol, unlike the real metal; PBEsol puts this form 37 meV per atom lower than bcc Fe), black P (space group Cmce; measured enthalpies usually start from red P or else from white P, which lies higher) and O₂ molecules.", "Magnetism: antiferromagnetic, with no net moment. Spins are opposed in all of the Fe–Fe pairs at 3.85 Å and in none at 4.67 Å. The spins form alternating (010) layers, 3.0 Å apart. The moments within atomic spheres, whose radii are about 0.4 of each atom's shortest bond and so grow with it, are Fe ±3.25, O1 ±0.03 μB.", "This is the lowest state found from 14 collinear starts. On the structure relaxed from parallel spins, rougher runs with fewer k-points give the states these energies in meV per Fe, by the share of Fe–Fe pairs that are opposed: this order (all at 3.84 Å, none at 4.68 Å and none at 5.55 Å), −22; half at 3.84 Å, all at 4.68 Å and none at 5.55 Å, −19.5; half at 3.84 Å, all at 4.68 Å and half at 5.55 Å, −18.8; half at 3.84 Å, all at 4.68 Å and all at 5.55 Å, −18.1; parallel, 0. With each relaxed and with the full k-points, this state lies 23 meV per Fe below parallel spins. The list leaves out further states, from −16.3 up.", "Band gap (PBEsol): 0.30 eV, direct, at the zone-boundary point k = (0, 0.5, 0.5). Here k is in the reciprocal axes of the conventional cell."]}, "run_times": {"this_calculation": ["The learned potential PET-OMat, first guess at the structure, which DFT may not use (28 atoms): 9 s on 4 vCPUs (Intel Xeon).", "PBEsol single point, 9 runs (28 atoms): from 8 s (48 k-points, light settings) to 2.3 min (48 k-points, spin-polarised, light settings) on 4 vCPUs, summing to 6.2 min.", "PBEsol single point, 11 runs (spin-polarised): from 8 s (56 atoms, 24 k-points, light settings) to 44 s (28 atoms, 140 k-points) on 16 vCPUs, summing to 3.5 min.", "PBEsol relaxation, 2 runs (28 atoms, 90 k-points, spin-polarised, 7 steps): 79 s to 2.3 min each on 16 vCPUs.", "PBEsol single point with band energies, 2 runs (28 atoms, 140 k-points, spin-polarised): 51 s (bands at 22 k-points) and 2.6 min (bands at 108 k-points) on 16 vCPUs.", "Together these used 3.2 vCPU-hours."]}}